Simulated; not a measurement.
{"formula": "AgRhAsO6", "space_group": "P-31c", "property": "magnetic ground state among collinear orders", "method": {"name": "r²SCAN", "program": "dft", "known_error": "On oxides and halides that come out as metals without a U in our tests, it told rightly whether a magnet has a net moment or is an antiferromagnet in 25 of 44, and gave moments to 32 of 38 that have no magnetic order. Its competing phases and elements may have used any of our builds. Put on one zero, their energies agreed within 0.13 meV per atom in nine of ten, but about one magnetic run in fifty ended in another state."}, "notes": ["The moments are spins alone, and a site's is that within a sphere whose radius is about 0.4 of its atom's shortest bond. That holds only a third to three quarters of a 4d or 5d ion's spin.", "Without a U, r²SCAN can turn an insulating oxide or halide with moments into a metal.", "r²SCAN can give a metal moments that are too large, or that the real one lacks, and can choose the wrong order."], "caution": "Some of these results are doubtful; see the notes after them.", "values": {"magnetic_order": "ferrimagnetic", "kind_of_order_is_decided_in_this_method": true, "net_moment_μB_per_formula_unit": 1.0, "magnetisation_T": 0.12, "site_moments_μB": {"Ag": 0.33, "Rh": [0.71, -0.44], "O": [0.18, -0.03]}, "spin_polarisation_at_fermi_level_percent": -43, "list_of_orders": [{"order": "the ground state's order (spins opposed in half of the Ag–Rh pairs at 3.71 Å, none of the Ag–Ag pairs at 4.63 Å, none of the Rh–Rh pairs at 5.01 Å and all at 5.46 Å)", "energy_meV_per_magnetic_atom": -3.0}, {"order": "spins opposed in half of the Ag–Rh pairs at 3.71 Å, all of the Ag–Ag pairs at 4.63 Å, none of the Rh–Rh pairs at 5.01 Å and none at 5.46 Å", "energy_meV_per_magnetic_atom": -1.1}, {"order": "parallel spins", "energy_meV_per_magnetic_atom": 0}]}, "structure": {"cell": {"a": 5.011, "c": 9.255}, "sites": [["Ag", "2b", 0, 0, 0], ["Rh", "2c", "1/3", "2/3", 0.25], ["As", "2d", "2/3", "1/3", 0.25], ["O", "12i", 0.0151, 0.3782, 0.6382]], "relaxed_in": "r²SCAN", "starting_structure": "a calculated one from the Alexandria database"}, "ground_state": {"method": "r²SCAN", "program": "dft", "energy_above_hull_meV_per_atom": 103}, "notes_on_the_results": {"notes": ["By their coarse meshes of k-points, the list's energies can be several meV off.", "The polarisation is averaged over about 0.1 eV, and is negative since it favours the minority spin.", "Spins are parallel out to 5.01 Å, and opposed in all of the Rh–Rh pairs at 5.46 Å and in all at 7.41 Å.", "This is the lowest state found from 13 collinear starts. The list's distances and energies, per Rh, are from rougher runs with fewer k-points, on the structure relaxed from parallel spins. With the two compared states relaxed and with the full k-points, this state lies 4.6 meV per Rh below parallel spins. The list leaves out further states, from +5.2 up.", "In its magnetic order, a distortion shifts atoms by up to 0.02 Å, which is averaged out in the structure that is given.", "The ground state leaves out spin–orbit coupling, which is strong on Rh, and can change or remove the moments, and with them the order and any gap."]}}